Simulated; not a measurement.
{"material": "amorphous Si₃₉Ge₂₅S₃₆", "nominal_atomic_percent": {"Ge": 25.0, "S": 36.0, "Si": 39.0}, "how_its_cells_were_made": "A learned potential (a NEP) cooled 6 melts of about 100 atoms (starting temperature 1200 K) at 0.7 K/ps, under 0.3 GPa, and another, PET-MAD, annealed them. VASP, in r²SCAN+rVV10 without spin, then relaxed each glass's atoms and volume at 0 K. The melts were cooled under a load, which was chosen to bring six trial glasses near their measured densities. So fast a quench leaves more disorder than a real glass has, and the composition may really crystallise or unmix.", "cell": "Number 4 of 6. One cell's values scatter about the glass's.", "atoms_in_the_cell": {"Ge": 25, "S": 36, "Si": 39}, "structure": {"method": "A learned potential's quench, last relaxed in r²SCAN+rVV10 by our DFT code.", "cubic_cell_side_angstrom": 13.038, "positions_angstrom": {"Ge": [[10.14, 4.65, 1.43], [8.49, 4.88, 3.29], [7.54, 7.61, 12.46], [5.27, 6.5, 12.19], [2.3, 5.03, 9.98], [3.68, 8.15, 8.57], [8.11, 8.43, 10.19], [0.56, 2.08, 1.69], [11.6, 6.3, 6.55], [9.39, 12.07, 9.14], [5.09, 9.18, 6.75], [8.64, 6.3, 8.91], [6.06, 4.04, 6.21], [2.35, 10.05, 9.51], [7.89, 12.77, 2.19], [0.12, 0.72, 12.68], [4.69, 4.72, 2.86], [6.63, 3.34, 3.83], [9.42, 3.13, 7.37], [8.87, 9.35, 0.78], [7.16, 8.18, 6.07], [6.66, 0.2, 0.15], [3.2, 11.56, 11.34], [5.28, 10.02, 11.99], [10.66, 10.59, 12.49]], "S": [[2.71, 0.3, 9.98], [5.27, 10.2, 1.61], [3.72, 7.39, 0.55], [9.97, 10.94, 3.79], [10.46, 8.05, 1.98], [1.0, 4.64, 4.62], [8.81, 9.52, 6.91], [5.86, 0.32, 9.71], [4.33, 5.56, 5.21], [10.78, 7.18, 12.06], [9.56, 5.73, 5.41], [5.73, 4.34, 12.88], [4.78, 12.67, 3.94], [9.91, 2.86, 9.78], [2.02, 7.29, 7.2], [0.63, 8.6, 4.3], [6.29, 9.71, 9.46], [7.21, 11.3, 12.09], [2.54, 3.41, 11.55], [5.84, 11.73, 6.96], [4.44, 0.52, 0.49], [0.19, 2.3, 9.14], [9.08, 2.64, 0.85], [2.15, 11.49, 1.99], [3.56, 2.72, 3.6], [10.62, 2.55, 4.29], [3.87, 9.31, 4.87], [1.45, 12.77, 6.87], [12.69, 12.75, 4.12], [0.54, 8.5, 1.09], [7.77, 1.48, 7.23], [2.96, 2.82, 7.02], [1.23, 5.26, 1.43], [7.08, 6.7, 2.77], [12.02, 3.9, 11.83], [5.48, 4.28, 9.26]], "Si": [[1.02, 6.73, 11.02], [1.39, 1.72, 10.86], [11.61, 8.83, 9.2], [11.01, 6.59, 8.84], [7.44, 12.92, 5.85], [1.64, 6.92, 0.18], [6.98, 11.72, 8.87], [9.93, 10.02, 10.27], [12.51, 4.1, 0.9], [12.94, 4.35, 6.4], [13.02, 9.87, 12.58], [12.51, 0.27, 6.18], [6.62, 0.84, 3.85], [9.21, 11.32, 5.76], [11.97, 5.83, 10.91], [10.03, 8.74, 3.92], [11.74, 1.26, 2.96], [4.42, 6.07, 9.89], [10.88, 11.97, 7.2], [11.54, 2.44, 6.26], [11.87, 8.45, 5.46], [7.71, 8.47, 3.82], [8.66, 4.57, 10.6], [7.75, 5.87, 6.68], [10.8, 13.02, 12.47], [1.29, 10.68, 7.37], [4.19, 12.07, 1.98], [7.37, 10.39, 2.38], [2.01, 9.01, 5.88], [9.18, 5.8, 12.54], [6.58, 3.66, 11.04], [2.93, 3.91, 5.18], [1.4, 11.72, 12.97], [9.38, 0.88, 10.73], [12.09, 9.98, 7.26], [7.1, 1.33, 11.15], [9.97, 0.76, 1.48], [1.38, 3.77, 8.13], [0.52, 8.91, 10.48]]}}, "density": {"method": "The volume that VASP's r²SCAN+rVV10 gave after the learned potential's quench.", "known_error": "It was about 4% under the measured density in 32 chalcogenide glasses and films.", "g_per_cm3": 3.05}, "thermal_conductivity": {"method": "Calculated by the harmonic theory of Allen and Feldman, in r²SCAN+rVV10 without spin, by our plane-wave PAW DFT code. That relaxed the cell's atoms again at its volume, to 0.003 eV/Å, and found its force constants by perturbation theory, at 300 eV and Γ. They were interpolated to 4×4×4 wavevectors. The long-ranged forces of the Born charges are left out in this cell, where the filled and empty levels at that k-point, which may be a defect's, lie within 0.5 eV, and the levels there are smeared by 0.05 eV. A mode's diffusivity sums its couplings to the others by the heat flux, and we gave that sum's delta function a Gaussian's standard deviation of 0.74 meV, which is four spacings of the lower half of the modes. The modes have Bose–Einstein statistics, and the structure is frozen at every temperature. Anharmonicity, the long free paths of sound waves, any electrons' heat and a film's interfaces are left out.", "known_error": "It usually reads low, and it failed its check on changes. For about 35 chalcogenide glasses and films at room temperature, it gave a median of about 0.75 of the measured value, and 0.6 to 1.15 for eight in ten. Most bulk selenides read about 0.7, as did Ge₂Sb₂Te₅, the best-measured film, while one laboratory's films and two Te-rich glasses mostly read high. It followed the changes among bulk Ge–Ga–Se glasses, but among like tellurides it did worse than assuming none. Other temperatures are unchecked, and many such glasses soften or crystallise below 600 K.", "at_300_k_w_per_m_k": 0.322, "along_x_y_and_z_at_300_k_w_per_m_k": [0.334, 0.343, 0.288], "by_temperature_w_per_m_k": {"100 K": 0.248, "150 K": 0.286, "200 K": 0.305, "250 K": 0.315, "300 K": 0.322, "400 K": 0.328, "500 K": 0.332, "600 K": 0.334}}, "run_times": ["r²SCAN+rVV10 relaxation, perturbation theory and Allen–Feldman sums in our DFT code (100 atoms): 353 s on 16 vCPUs (AMD EPYC)."]}